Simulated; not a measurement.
{"formula": "K2Sc(CO3)(PO4)", "space_group": "P2_1/m", "property": "relaxed structure and formation energy", "method": {"name": "r²SCAN", "program": "dft", "known_error": "On oxides and halides in our tests, it missed measured formation enthalpies by 0.07 eV per atom and volumes by 1% on average. Its competing phases and elements may have used any of our builds. Put on one zero, their energies agreed within 0.13 meV per atom in nine of ten, but about one magnetic run in fifty ended in another state."}, "notes": ["A learned potential took the relaxation's first steps, and DFT finished it. No distortion of lower symmetry was looked for, except any that an order of spins or orbitals brings, so the crystal may be unstable against one.", "The hull is built from a list of measured and predicted phases of these elements, in the same method. Most of those were relaxed by a learned potential and then loosely by DFT, which in a few left the potential's cell as it was.", "In our tests the cohesive energies of 22 transition metals missed by 0.4 eV per atom on average, and a compound carries its elements' errors in proportion.", "A label such as O1 counts that element's sites, in the structure's order.", "Our list of phases has no other structure of this formula, so none was compared.", "The relaxed crystal is itself among the listed phases, one from the Materials Project.", "The gap in r²SCAN is typically 20 to 30% too narrow, by our tests."], "structure": {"cell": {"a": 5.623, "b": 6.823, "c": 9.801, "beta": 89.16}, "sites": [["K", "4f", 0.253, 0.0217, 0.2277], ["Sc", "2e", 0.2141, 0.25, 0.6329], ["C", "2e", 0.2611, 0.25, 0.8929], ["P", "2e", 0.722, 0.25, 0.4359], ["O", "2e", 0.0538, 0.25, 0.8352], ["O", "2e", 0.2909, 0.25, 0.0181], ["O", "2e", 0.4389, 0.25, 0.8041], ["O", "2e", 0.4511, 0.25, 0.4704], ["O", "2e", 0.8638, 0.25, 0.5701], ["O", "4f", 0.2165, 0.5639, 0.6457]], "relaxed_in": "r²SCAN", "before_relaxation": {"source": "a calculated one from the Materials Project", "space_group": "P2_1/m", "cell": {"a": 5.723, "b": 6.911, "c": 9.783, "beta": 90.98}, "sites": [["K", "4f", 0.2473, 0.0167, 0.2338], ["Sc", "2e", 0.2242, 0.25, 0.6391], ["C", "2e", 0.2703, 0.25, 0.9031], ["P", "2e", 0.7178, 0.25, 0.4332], ["O", "2e", 0.0649, 0.25, 0.8395], ["O", "2e", 0.297, 0.25, 0.0302], ["O", "2e", 0.4476, 0.25, 0.817], ["O", "2e", 0.4566, 0.25, 0.4796], ["O", "2e", 0.8819, 0.25, 0.5627], ["O", "4f", 0.2375, 0.5642, 0.6512]]}}, "values": {"formation_energy_eV_per_atom": -2.535, "energy_above_hull_meV_per_atom": 35, "cohesive_energy_eV_per_atom": 5.59, "band_gap_eV": 5.03, "gap_is_direct": false, "least_direct_gap_eV": 5.06, "density_g_per_cm3": 2.46, "volume_Å3_per_atom": 15.67, "magnetic_order": "none", "dimensions_of_bonding": 3, "is_polar": false, "nearest_neighbours_Å": {"C–O": 1.24, "P–O": 1.54, "Sc–O": 2.06, "K–O": 2.55}, "neighbours": {"K": "7 O at 2.55 to 3.26 Å and 1 K at 3.11 Å [2 more O at 3.89 to 3.95 Å]", "Sc": "6 O at 2.06 to 2.17 Å [ScO₆ octahedron, angles 61 to 112°]", "C": "3 O (1 at 1.24, 1 at 1.30 and 1 at 1.32 Å)", "P": "4 O (2 at 1.54, 1 at 1.55 and 1 at 1.56 Å)", "O1 and O3": "1 C at 1.30 to 1.32 Å, 1 Sc at 2.12 to 2.17 Å (C–O–Sc 92 to 94°) and 2 K at 2.55 to 2.61 Å", "O2": "1 C at 1.24 Å and 2 K at 2.58 Å", "O4 and O5": "1 P at 1.55 to 1.56 Å, 1 Sc at 2.06 to 2.07 Å (P–O–Sc 139 to 142°) and 2 K at 2.79 to 3.07 Å", "O6": "1 P at 1.54 Å, 1 Sc at 2.15 Å (P–O–Sc 143°) and 2 K at 2.91 and 3.26 Å"}, "shortest_distances_of_other_pairs_Å": {"K–Sc": 3.48, "K–C": 3.49}, "lowest_mixture_of_other_formulas": [{"formula": "K3Sc(PO4)2", "space_group": "P-3", "share_of_atoms": 0.583, "formation_energy_eV_per_atom": -2.785, "structure_is_from": "the Materials Project"}, {"formula": "KSc(CO3)2", "space_group": "R-3", "share_of_atoms": 0.417, "formation_energy_eV_per_atom": -2.27, "structure_is_from": "our own calculations"}], "energy_above_that_mixture_meV_per_atom": 35}, "notes_on_the_results": {"notes": ["Through its 6 O, Sc shares an edge with 1 C, and corners with 4 P. Through its 3 O, C shares an edge with 1 Sc. Through its 4 O, P shares corners with 4 Sc. That count leaves out K.", "The formation energy is relative to bcc K, hcp Sc (ferromagnetic in r²SCAN, unlike the real metal; the moments lower that metal by about 40 meV per Sc atom), graphite, black P (measured enthalpies usually start from red P or else from white P, which lies higher) and O₂ molecules.", "No moments survive from a start with parallel spins.", "The band gap is indirect, from the zone-boundary point k = (0.5, 0, 0) to a point near k = (0.5, 0.33, 0.5). The least direct gap lies at a point near k = (0.5, 0.29, 0). Here k is in the reciprocal axes of the conventional cell."]}, "run_times": {"relaxation_and_ground_state": ["The learned potential PET-MAD, first guess at the structure, which DFT may not use (24 atoms): 19 s on 4 vCPUs (AMD EPYC).", "r²SCAN single point (24 atoms, 24 k-points, spin-polarised): 24 s on 4 vCPUs (AMD EPYC).", "r²SCAN single point (24 atoms, 96 k-points): 12 s on 16 vCPUs (AMD EPYC).", "r²SCAN relaxation (24 atoms, 24 k-points, 7 steps): 15 s on 16 vCPUs (AMD EPYC).", "r²SCAN single point with band energies, 2 runs (24 atoms, 24 k-points): 9 s (bands at 37 k-points) and 12 s (bands at 71 k-points) on 16 vCPUs (AMD EPYC).", "Together these used 16 vCPU-minutes."]}}